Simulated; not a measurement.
{"formula": "Na2Cd2O3", "space_group": "P2_1/c", "property": "Bader charges", "method": {"name": "r²SCAN, with Bader's analysis of the density", "program": "our DFT code", "known_error": "In our tests on over 100 crystals, our DFT code's and VASP's mean charges of an element differed by 0.01 e in the median, and by about 0.3 e at most, in perchlorates, where our DFT code's match a calculation with all the electrons."}, "notes": ["Sites are numbered by element in the order of the structure's list, and are given only where an element's atoms differ by 0.05 e or more.", "A Bader charge is not an oxidation state: in a salt it's usually smaller, and in an alloy it also counts how the atoms share the space.", "Our own script averages the atoms' charges, and gives any maximum of the density on a bond between two like atoms of a non-metal or metalloid to those atoms.", "The remaining notes are on the crystal's structure and ground state.", "The gap of an oxide of Zn, Cd, In or tetravalent Sn in r²SCAN is often half the real one."], "caution": "The crystal's structure or ground state is in some doubt; see the notes after the results.", "values": {"mean_charges_e": {"Na": 0.86, "Cd": 1.11, "O": -1.31}, "charges_of_unlike_sites_e": {"O1": -1.38, "O2": -1.28}, "mean_basin_volumes_Å3": {"Na": 8.9, "Cd": 19.0, "O": 17.0}}, "structure": {"cell": {"a": 6.5, "b": 5.999, "c": 6.225, "beta": 118.41}, "sites": [["Na", "4e", 0.0907, 0.1625, 0.3782], ["Cd", "4e", 0.3499, 0.6239, 0.6001], ["O", "2a", 0, 0, 0], ["O", "4e", 0.3132, 0.5444, 0.2224]], "relaxed_in": "r²SCAN", "starting_structure": "a calculated one from the Materials Project"}, "ground_state": {"method": "r²SCAN", "program": "our DFT code", "energy_above_hull_meV_per_atom": 26, "magnetic_order": "none"}, "notes_on_the_results": {"notes": ["The remaining notes are on the crystal's structure and ground state.", "The crystal lies 26 meV per atom above another structure of this formula, one from our own calculations in space group I4_1md."]}, "run_times": {"this_property": ["Our DFT code, r²SCAN single point with Bader charges (14 atoms, 192 k-points): 29 s on 4 vCPUs (Intel Xeon)."]}}